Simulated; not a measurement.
{"formula": "LiCuNp2O2Te2", "space_group": "P-4m2", "property": "magnetic ground state among collinear orders", "method": {"name": "r²SCAN", "program": "dft", "known_error": "On compounds of Ce, Yb and the actinides in our tests, it told rightly whether a magnet has a net moment or is an antiferromagnet in 29 of 41, and gave moments to 30 of 43 that have no magnetic order."}, "notes": ["The moments are spins alone, and a site's is that within a sphere whose radius is about 0.4 of its atom's shortest bond.", "The values with spin–orbit coupling rest on a further run, with no atom moved and the spins started along c. All the others leave it out. A small change in an actinide's spin doesn't show that the coupling matters little.", "A partly filled 5f shell has several states in r²SCAN, and a calculation can end in one that is up to 0.1 eV per atom above the lowest, with another gap and another ranking of the magnetic orders.", "The moments on neptunium are the spins alone, without the orbital moment, which opposes the spin and is usually as large or larger. The real moments on neptunium, and their order, may be quite different, or they may vanish.", "The fillings of the 5f orbitals in these states weren't compared, so some of the difference between them may not be a coupling of the spins.", "r²SCAN puts the filled 5f levels of neptunium too high and the empty ones too low, so the real gap may be much wider than r²SCAN's.", "With spin–orbit coupling a gap in r²SCAN is usually too narrow, so it needn't be nearer the real one than the gap without."], "caution": "Some of these results are doubtful; see the notes after them.", "structure": {"cell": {"a": 4.104, "c": 9.433}, "sites": [["Li", "1a", 0, 0, 0], ["Cu", "1b", 0.5, 0.5, 0], ["Np", "2g", 0, 0.5, 0.3744], ["O", "1c", 0.5, 0.5, 0.5], ["O", "1d", 0, 0, 0.5], ["Te", "2g", 0, 0.5, 0.8199]], "relaxed_in": "r²SCAN", "starting_structure": "a calculated one from the Open Quantum Materials Database"}, "values": {"magnetic_order": "antiferromagnetic", "kind_of_order_is_decided_in_this_method": true, "net_moment_μB_per_formula_unit": 0.0, "site_moments_μB": {"Np": [3.35, -3.35]}, "with_spin_orbit": {"sizes_of_spin_moments_μB": {"Np": 3.21}}, "without_it_on_the_same_k_points": {"sizes_of_spin_moments_μB": {"Np": 3.35}}, "list_of_orders": [{"order": "the ground state's order (spins opposed in half of the Np–Np pairs at 3.76 Å, all at 4.10 Å and half at 7.58 Å)", "energy_meV_per_magnetic_atom": -177}, {"order": "spins opposed in all of the Np–Np pairs at 3.76 Å, none at 4.10 Å and all at 7.58 Å", "energy_meV_per_magnetic_atom": -17.9}, {"order": "spins opposed in all of the Np–Np pairs at 3.76 Å, none at 4.10 Å and none at 7.58 Å", "energy_meV_per_magnetic_atom": -16.6}, {"order": "spins opposed in half of the Np–Np pairs at 3.76 Å, half at 4.10 Å and half at 7.58 Å", "energy_meV_per_magnetic_atom": -16.5}, {"order": "parallel spins", "energy_meV_per_magnetic_atom": 0}]}, "ground_state": {"method": "r²SCAN", "program": "dft", "energy_above_hull_meV_per_atom": 5}, "notes_on_the_results": {"notes": ["By their coarse meshes of k-points, the list's energies can be several meV off.", "Spins are opposed in half of the Np–Np pairs at 3.75 Å and in all at 4.10 Å. The spins form alternating (110) layers, 2.9 Å apart.", "This is the lowest state found from seven collinear starts. The list's distances and energies, per Np, are from rougher runs with fewer k-points, on the structure relaxed from parallel spins. With the two compared states relaxed and with the full k-points, this state lies 179 meV per Np below parallel spins. The list leaves out further states, from +1.2 up."]}}